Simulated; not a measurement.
{"formula": "ThNBr", "space_group": "P4/nmm", "property": "orbital make-up of the electronic states", "method": {"name": "r²SCAN+rVV10, with Löwdin's projections of the states", "program": "our DFT code", "known_error": "In our tests on 61 crystals, our DFT code and VASP agreed within 0.05 eV on a centre and 1 point on a share nine times in ten, but another choice of orbitals often changes a share by 10 to 60% of itself, and typically moves a centre by 0.1 eV, or by 0.3 for an early metal's d and 0.7 for a metal's p."}, "notes": ["Our DFT code projects the states on free atoms' orbitals, made orthogonal by Löwdin's method, and our own script averages over energy, so counts and shares are approximate.", "A shell's centre is the mean energy of the middle 80% of its filled states, over all its element's atoms, and its marks are the means around their 10% and 90% points. Its count includes its share of the bonds, so a formally empty shell has one too.", "What a shell has below the lowest energy that is counted, as in the 2s bands of N, O and F, is left out, so its count can be short.", "Energies are from the valence-band top, and states are counted down to −12 eV. A shell may have gaps between its marks, so its centre is a mean and needn't be a level. Weight in a distant band can pull a mark far out, and the centre too.", "The shares of the highest filled and the lowest empty state are means over any states that are degenerate with them. Those within 0.3 eV can differ, since a flatter band nearby can outweigh that state.", "In reality the 5f states of Th are much changed by spin–orbit coupling and by correlation, which are left out, so their figures are only a rough guide.", "The rest of the states lies in shells that aren't named, such as most elements' outer s, or in no orbital, as between the atoms. Most metals' empty p shells aren't projected on, so their neighbours' counts and shares take in part of that weight.", "The d shell of Th is wide enough to take in part of the neighbours' states, so its weight in the filled states can be too high.", "The f shell of Th is empty in the free atom, so its count is mixed in from other states, and its weight in the filled states depends much on the projection.", "r²SCAN puts the empty f levels of Th too low, so their share of the lowest empty states can be too high.", "These states are calculated without spin–orbit coupling, which would split Br 4p, Th 5f and Th 6d.", "The remaining notes are on the crystal's structure and ground state.", "The gap in r²SCAN+rVV10 is typically 20 to 30% too narrow, by our tests."], "caution": "The crystal's structure or ground state is in some doubt; see the notes after the results.", "values": {"filled_shells": {"Th 6d": {"electrons_per_atom": 1.9, "centre_eV": -2.78, "lower_mark_eV": -8.4, "upper_mark_eV": -1.1}, "Th 5f": {"electrons_per_atom": 0.7, "centre_eV": -1.3, "lower_mark_eV": -4.9, "upper_mark_eV": -0.2}, "N 2p": {"electrons_per_atom": 3.8, "centre_eV": -1.45, "lower_mark_eV": -3.0, "upper_mark_eV": -0.3}, "Br 4p": {"electrons_per_atom": 5.3, "centre_eV": -2.88, "lower_mark_eV": -4.2, "upper_mark_eV": -1.3}}, "shares_within_0.3_eV_of_the_valence_band_top_percent": {"N 2p": 67, "Th 5f": 17, "Br 4p": 7, "Th 6d": 5, "the rest": 4}, "shares_within_0.3_eV_of_the_conduction_band_bottom_percent": {"Th 5f": 51, "Th 6d": 37, "the rest": 11}, "shares_of_the_highest_filled_state_percent": {"N 2p": 71, "Th 5f": 18, "Th 6d": 4, "Br 4p": 3, "the rest": 4}, "shares_of_the_lowest_empty_state_percent": {"Th 5f": 48, "Th 6d": 39, "the rest": 13}}, "structure": {"origin_choice": 2, "cell": {"a": 4.093, "c": 7.585}, "sites": [["Th", "2c", 0.25, 0.25, 0.1514], ["N", "2a", 0.75, 0.25, 0], ["Br", "2c", 0.25, 0.25, 0.6334]], "relaxed_in": "r²SCAN+rVV10", "starting_structure": "a calculated one from the Materials Project"}, "ground_state": {"method": "r²SCAN+rVV10", "program": "our DFT code", "energy_above_hull_meV_per_atom": 0, "magnetic_order": "none"}, "notes_on_the_results": {"notes": ["The remaining notes are on the crystal's structure and ground state.", "The crystal's strongest bonds, judged by their lengths, formed layers before its relaxation, and now form a three-dimensional network."]}, "run_times": {"this_property": ["Our DFT code, r²SCAN+rVV10 single point with density of states (6 atoms, 144 k-points, 1,568-point k-mesh for the density of states): 9 s on 16 vCPUs (AMD EPYC)."]}}